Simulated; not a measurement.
{"formula": "CsRbGa2Cl8", "space_group": "R-3", "property": "effective masses", "method": {"name": "r²SCAN+rVV10 without spin–orbit coupling or phonons, as the bare bands' conductivity masses, averaged over each edge's carriers at 300 K", "program": "The DFT code and BoltzTraP2 26.3.1", "known_error": "We have no test on bands as narrow as its holes', whose masses depend strongly on the functional, and whose real carriers often hop as small polarons, while in our tests the electrons' masses of 12 semiconductors were 8% off HSE06's."}, "notes": ["A carrier's mass is the harmonic mean over directions.", "The distance to the next band is the least at one k-point, among the states within 0.1 eV of the edge.", "Spin–orbit coupling splits a degenerate valence top, and can make the holes' density-of-states mass lighter.", "The remaining notes are on the crystal's structure and ground state.", "The gap of a halide in r²SCAN+rVV10 is typically 25 to 35% too narrow, by our tests."], "values": {"electron_mass_mₑ": 0.61, "electron_masses_by_direction_mₑ": {"in the ab plane": 0.56, "along c": 0.71}, "electron_density_of_states_mass_mₑ": 0.59, "effective_density_of_conduction_states_at_300_K_per_cm3": 1.1e+19, "conduction_bottom_at": "Γ", "distance_to_the_next_conduction_band_eV": 0.55, "hole_mass_mₑ": 9.6, "hole_masses_by_direction_mₑ": {"in the ab plane": 10, "along c": 8.3}, "hole_density_of_states_mass_mₑ": 14, "effective_density_of_valence_states_at_300_K_per_cm3": 1.3e+21, "valence_top_at": "Γ", "distance_to_the_next_valence_band_eV": 0.0}, "structure": {"cell": {"a": 6.777, "c": 28.083}, "sites": [["Cs", "3a", 0, 0, 0], ["Rb", "3b", 0, 0, 0.5], ["Ga", "6c", 0, 0, 0.2577], ["Cl", "6c", 0, 0, 0.3354], ["Cl", "18f", 0.0002, 0.4085, 0.4356]], "relaxed_in": "r²SCAN+rVV10", "starting_structure": "a calculated one from the Alexandria database"}, "ground_state": {"method": "r²SCAN+rVV10", "program": "dft", "energy_above_hull_meV_per_atom": 8, "magnetic_order": "none"}, "notes_on_the_results": {"notes": ["Two bands meet at the valence top, to within 5 meV."]}, "run_times": {"this_property": ["r²SCAN+rVV10 single point with band energies, 5 runs (12 atoms, 32 k-points): from 3 s (bands at 35 k-points) to 14 s (bands at 320 k-points) on 16 vCPUs, summing to 44 s.", "BoltzTraP2, band interpolation and Boltzmann transport (12 atoms, 11 bands, 472 irreducible k-points): 6 s on 4 vCPUs (Intel Xeon).", "Together these used 12 vCPU-minutes."]}}